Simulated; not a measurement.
{"formula": "LiEuO2", "space_group": "Pnma", "property": "orbital make-up of the electronic states", "method": {"name": "r²SCAN, with Löwdin's projections of the states", "program": "our DFT code", "known_error": "In our tests on 61 crystals, our DFT code and VASP agreed within 0.05 eV on a centre and 1 point on a share nine times in ten, but another choice of orbitals often changes a share by 10 to 60% of itself, and typically moves a centre by 0.1 eV, or by 0.3 for an early metal's d and 0.7 for a metal's p."}, "notes": ["Our DFT code projects the states on free atoms' orbitals, made orthogonal by Löwdin's method, and our own script averages over energy, so counts and shares are approximate.", "A shell's centre is the mean energy of the middle 80% of its filled states, over all its element's atoms, and its marks are the means around their 10% and 90% points. Its count includes its share of the bonds, so a formally empty shell has one too.", "What a shell has below the lowest energy that is counted, as in the 2s bands of N, O and F, is left out, so its count can be short.", "Energies are from the valence-band top, and states are counted down to −12 eV. A shell may have gaps between its marks, so its centre is a mean and needn't be a level. Weight in a distant band can pull a mark far out, and the centre too.", "The shares of the highest filled and the lowest empty state are means over any states that are degenerate with them. Those within 0.3 eV can differ, since a flatter band nearby can outweigh that state.", "The rest of the states lies in shells that aren't named, such as most elements' outer s, or in no orbital, as between the atoms. Most metals' empty p shells aren't projected on, so their neighbours' counts and shares take in part of that weight.", "The d shell of Eu is wide enough to take in part of the neighbours' states, so its weight in the filled states can be too high.", "These states are calculated without spin–orbit coupling, which would split Eu 4f.", "The remaining notes are on the crystal's structure and ground state.", "A real form can lie above another if it is made at high pressure or temperature. DFT can also misrank two forms, as r²SCAN puts rutile above anatase, and hcp Co above bcc.", "r²SCAN puts Eu's filled 4f levels too high, which narrows the gap of a compound of divalent Eu or closes it, and its volume can be 5% too small. It also binds trivalent Eu too weakly, by about 0.6 eV for each Eu atom beyond its usual error, in our test against measurement.", "Beside the open 4f shell of trivalent Ce, Eu or Yb, the gap in r²SCAN usually opens at the 4f levels, and was 4 to 8 times too narrow in our tests on five oxides.", "r²SCAN can choose the wrong magnetic order, or give one to a crystal that really has none."], "caution": "The crystal's structure or ground state is in some doubt; see the notes after the results.", "values": {"filled_shells": {"Eu 5d": {"electrons_per_atom": 1.2, "centre_eV": -3.0, "lower_mark_eV": -3.7, "upper_mark_eV": -1.9}, "Eu 4f": {"electrons_per_atom": 6.2, "centre_eV": -1.18, "lower_mark_eV": -2.3, "upper_mark_eV": -0.5}, "O 2p": {"electrons_per_atom": 5.0, "centre_eV": -2.46, "lower_mark_eV": -3.5, "upper_mark_eV": -1.4}}, "shares_within_0.3_eV_of_the_valence_band_top_percent": {"Eu 4f": 63, "O 2p": 33, "Eu 5d": 2, "the rest": 2}, "shares_within_0.3_eV_of_the_conduction_band_bottom_percent": {"Eu 4f": 85, "O 2p": 12, "Eu 5d": 1, "the rest": 2}, "shares_of_the_highest_filled_state_percent": {"Eu 4f": 56, "O 2p": 41, "Eu 5d": 1, "the rest": 2}, "shares_of_the_lowest_empty_state_percent": {"Eu 4f": 93, "O 2p": 4, "Eu 5d": 2, "the rest": 1}, "other_spins_edge_below_the_valence_band_top_eV": 1.37, "other_spins_edge_above_the_conduction_band_bottom_eV": 3.81, "top_and_bottom_have_opposite_spins": false}, "structure": {"cell": {"a": 11.36, "b": 3.462, "c": 5.342}, "sites": [["Li", "4c", 0.0643, 0.25, 0.097], ["Eu", "4c", 0.3598, 0.25, 0.0466], ["O", "4c", 0.0289, 0.25, 0.7479], ["O", "4c", 0.1996, 0.25, 0.3045]], "relaxed_in": "r²SCAN", "starting_structure": "a calculated one from the Materials Project"}, "ground_state": {"method": "r²SCAN", "program": "our DFT code", "energy_above_hull_meV_per_atom": 15, "magnetic_order": "ferromagnetic"}, "notes_on_the_results": {"notes": ["The remaining notes are on the crystal's structure and ground state.", "Another structure of this formula, one built by analogy in space group P2_1/c, lies 8 meV per atom below the crystal.", "Its Eu has a moment of about 6 μB, which marks it as trivalent, or nearly so. The real trivalent ion has no moment in its ground state, since its orbital moment, which is left out here, cancels its spin. r²SCAN also puts its one empty majority-spin 4f level at or just above the Fermi level, which closes any real gap or makes it far too narrow."]}, "run_times": {"this_property": ["Our DFT code, r²SCAN single point with density of states (16 atoms, 162 k-points, 880-point k-mesh for the density of states, spin-polarised): 66 s on 16 vCPUs (AMD EPYC)."]}}